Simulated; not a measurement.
{"formula": "Y4Zr3O12", "space_group": "P1", "property": "dielectric response", "method": {"name": "r²SCAN perturbation theory, at 0 K", "program": "dft", "known_error": "In our tests against measurements, in r²SCAN, electronic permittivities under 5, in transition metals' compounds, were typically 10% off (4 crystals), and static ones from 20 to 40 were 16% off (20, mostly measured at room temperature)."}, "notes": ["The indices and the reflectance, at normal incidence, hold well below the gap and above the vibrations, and the polarisability is by Clausius and Mossotti's relation. A single permittivity is a mean over directions, and the single index and the reflectance follow from the mean electronic permittivity. The principal indices are listed lowest first, and the birefringence is their spread.", "Tensors have x along a and y in the plane of a and b, and a Born tensor is that of the atom at its site's listed position, with a row for each direction of the field. An element's sites are numbered in the structure's order.", "The listed frequencies are harmonic, at Γ and transverse, with each degenerate set given once. Stability away from Γ wasn't calculated.", "The static permittivity is for a cell that keeps its shape, so it leaves out any part from a piezoelectric strain.", "The remaining notes are on the crystal's structure and ground state.", "The gap in r²SCAN is typically 20 to 30% too narrow, by our tests."], "caution": "The crystal's structure or ground state is in some doubt; see the notes after the results.", "structure": {"cell": {"a": 6.373, "b": 6.394, "c": 6.392, "alpha": 98.85, "beta": 99.26, "gamma": 99.69}, "sites": [["Y", "1a", 0, 0, 0], ["Y", "1a", 0.0912, 0.2527, 0.5551], ["Y", "1a", 0.3928, 0.7812, 0.7246], ["Y", "1a", 0.5581, 0.0796, 0.2558], ["Zr", "1a", 0.3122, 0.5295, 0.1651], ["Zr", "1a", 0.7021, 0.3934, 0.8627], ["Zr", "1a", 0.8401, 0.7004, 0.4696], ["O", "1a", 0.0188, 0.3544, 0.954], ["O", "1a", 0.106, 0.9509, 0.679], ["O", "1a", 0.1141, 0.5733, 0.4223], ["O", "1a", 0.2724, 0.2283, 0.2738], ["O", "1a", 0.2769, 0.8077, 0.0493], ["O", "1a", 0.3815, 0.4461, 0.8044], ["O", "1a", 0.5209, 0.783, 0.4239], ["O", "1a", 0.6262, 0.0795, 0.9188], ["O", "1a", 0.6447, 0.4837, 0.1815], ["O", "1a", 0.7534, 0.3165, 0.5493], ["O", "1a", 0.7715, 0.7043, 0.7838], ["O", "1a", 0.8764, 0.9546, 0.2981]], "relaxed_in": "r²SCAN", "starting_structure": "a calculated one from the Materials Project"}, "values": {"static_permittivity": 21.1, "electronic_permittivity": 4.26, "ionic_permittivity": 16.8, "refractive_index": 2.06, "principal_refractive_indices": [2.035, 2.076, 2.081], "birefringence": 0.047, "reflectance_below_the_gap": 0.121, "electronic_polarisability_Å3_per_formula_unit": 31.0, "static_permittivity_tensor": [[21.0, 0.6, -1.9], [0.6, 21.2, -1.9], [-1.9, -1.9, 21.1]], "electronic_permittivity_tensor": [[4.3, -0.03, -0.03], [-0.03, 4.25, -0.09], [-0.03, -0.09, 4.23]], "born_charges_e": [{"site": "Y1", "mean": 3.86, "tensor": [[3.67, -0.18, -0.13], [-0.11, 3.77, 0.2], [-0.15, 0.21, 4.14]]}, {"site": "Y2", "mean": 3.77, "tensor": [[3.53, 0.19, 0.08], [0.25, 4.09, -0.07], [-0.16, 0.02, 3.7]]}, {"site": "Y3", "mean": 3.78, "tensor": [[3.91, -0.14, -0.04], [0.02, 3.46, 0.13], [-0.23, 0.08, 3.97]]}, {"site": "Y4", "mean": 3.8, "tensor": [[3.74, -0.27, 0.24], [-0.26, 4.07, 0.04], [0.4, 0.15, 3.58]]}, {"site": "Zr1", "mean": 5.16, "tensor": [[5.18, 0.52, 0.09], [0.28, 5.38, -0.16], [0.11, -0.12, 4.92]]}, {"site": "Zr2", "mean": 5.42, "tensor": [[5.78, -0.31, -0.73], [-0.53, 5.26, -0.54], [-0.46, -0.98, 5.22]]}, {"site": "Zr3", "mean": 5.08, "tensor": [[5.41, -0.08, 0.39], [0.1, 4.85, -0.35], [0.37, -0.15, 4.99]]}, {"site": "O1", "mean": -2.61, "tensor": [[-3.42, -0.07, -0.84], [-0.1, -2.22, -0.17], [-0.91, -0.15, -2.2]]}, {"site": "O2", "mean": -2.55, "tensor": [[-2.37, 0.18, -0.17], [0.09, -2.76, 0.07], [-0.23, -0.15, -2.53]]}, {"site": "O3", "mean": -2.59, "tensor": [[-3.45, 0.41, 0.58], [0.39, -2.14, -0.06], [0.59, 0.01, -2.19]]}, {"site": "O4", "mean": -2.62, "tensor": [[-2.64, 0.25, 0.24], [0.08, -3.01, 0.14], [0.22, 0.25, -2.2]]}, {"site": "O5", "mean": -2.58, "tensor": [[-2.16, 0.36, -0.08], [0.36, -3.26, 0.4], [-0.15, 0.39, -2.31]]}, {"site": "O6", "mean": -2.56, "tensor": [[-3.14, 0.15, -0.23], [0.11, -2.15, -0.05], [-0.33, 0.05, -2.37]]}, {"site": "O7", "mean": -2.56, "tensor": [[-2.82, -0.17, -0.2], [-0.05, -2.21, 0.09], [0.04, -0.03, -2.65]]}, {"site": "O8", "mean": -2.56, "tensor": [[-2.01, -0.37, 0.07], [-0.33, -3.37, 0.14], [0.04, 0.1, -2.3]]}, {"site": "O9", "mean": -2.58, "tensor": [[-2.75, 0.02, 0.07], [0.04, -1.81, -0.52], [0.06, -0.46, -3.19]]}, {"site": "O10", "mean": -2.55, "tensor": [[-2.33, 0.01, 0.26], [0.06, -2.12, -0.34], [0.35, -0.17, -3.21]]}, {"site": "O11", "mean": -2.55, "tensor": [[-1.96, -0.33, 0.28], [-0.31, -2.96, 0.33], [0.27, 0.3, -2.74]]}, {"site": "O12", "mean": -2.56, "tensor": [[-2.17, -0.18, 0.12], [-0.08, -2.88, 0.71], [0.16, 0.65, -2.63]]}], "infrared_active_frequencies_cm-1": [107, 124, 130, 136, 149, 153, 162, 169, 183, 192, 195, 198, 209, 211, 218, 236, 248, 255, 273, 279, 296, 301, 303, 316, 326, 335, 335, 345, 349, 358, 362, 371, 381, 387, 396, 409, 415, 418, 419, 452, 473, 481, 496, 510, 523, 530, 547, 557, 568, 587, 595, 647, 665, 712], "permittivity_that_each_adds": [0.91, 0.68, 0.24, 1.5, 0.26, 0.14, 0.1, 0.33, 0.34, 0.29, 0.07, 0.25, 0.09, 0.93, 0.55, 0.5, 0.17, 0.09, 2.05, 0.11, 0.18, 0.29, 0.15, 0.42, 0.32, 0.28, 0.29, 0.57, 0.1, 1.37, 1.15, 0.17, 0.42, 0.54, 0.29, 0.19, 0.07, 0.02, 0.07, 0.06, 0.03, 0.01, 0.01, 0.02, 0.01, 0.03, 0.0, 0.0, 0.04, 0.03, 0.03, 0.01, 0.01, 0.0], "other_optical_frequencies_cm-1": [], "highest_polar_longitudinal_frequency_cm-1": 718}, "ground_state": {"method": "r²SCAN", "program": "dft", "energy_above_hull_meV_per_atom": 7, "magnetic_order": "none"}, "notes_on_the_results": {"notes": ["Of the 16.8 that the ions add to the mean permittivity, 2.05 comes from the vibration at 273 cm⁻¹ (kinetic energy 52% O, 31% Y and 17% Zr), 1.50 from that at 136 cm⁻¹ (45% Y, 30% O and 24% Zr) and 1.37 from that at 358 cm⁻¹ (72% O and 25% Zr). The lowest vibration that adds 0.1 or more is at 107 cm⁻¹ (44% Zr, 32% Y and 24% O), and adds 0.91. The polar vibrations' mean frequency, weighted by what each adds and taken over inverse squares, is 202 cm⁻¹.", "The lowest optical vibration's kinetic energy is 44% Zr, 32% Y and 24% O, and the highest one's 99% O.", "The remaining notes are on the crystal's structure and ground state.", "The crystal lies 7 meV per atom above another structure of this formula, one from the Materials Project in space group P-1."]}, "run_times": {"this_property": ["r²SCAN DFPT Γ-point phonons, permittivity and Born charges with their ground state (19 atoms, 48 k-points, further k-points of its own for the field's response): 65 s on 16 vCPUs (AMD EPYC)."]}}